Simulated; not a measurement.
{"formula": "Mg3N2", "space_group": "Ia-3", "property": "infrared spectrum", "method": {"name": "r²SCAN, from the harmonic vibrations at Γ and the Born charges", "program": "dft", "known_error": "In our tests of r²SCAN on 200 measured infrared and Raman lines of 41 crystals, half of the frequencies were within 1.6% and nine in ten within 7%, soft ones worst, but no intensity was compared with a measurement."}, "notes": ["By symmetry, the optical modes are 4Ag + 4Eg + 14Tg, seen in Raman spectra alone; 16Tu, seen in infrared spectra alone; and 5Au + 5Eu, seen in neither.", "The lines are at their harmonic, transverse frequencies. Stability away from Γ wasn't calculated. Only some are described one by one, mostly the strongest. Intensities are areas, averaged over directions and for a mole of the formula as it's written. A relative one has the largest as 100, and is null where symmetry forbids the line. Only the main shares of the kinetic energy are given. A line with no motion named may still stretch bonds.", "The remaining notes are on the crystal's structure and ground state.", "The gap in r²SCAN is typically 20 to 30% too narrow, by our tests."], "values": {"infrared_active_lines": 16, "strongest_line_cm-1": 484, "its_intensity_km_per_mol": 1935, "total_intensity_km_per_mol": 3889, "highest_polar_longitudinal_frequency_cm-1": 677, "lines": [{"frequency_cm-1": 208, "symmetry": "Tu", "relative_intensity": 0, "raman_active": false, "kinetic_energy": "Mg 86%"}, {"frequency_cm-1": 236, "symmetry": "Tu", "relative_intensity": 3, "raman_active": false, "kinetic_energy": "Mg 83%, N 17%"}, {"frequency_cm-1": 355, "symmetry": "Tu", "relative_intensity": 6, "raman_active": false, "kinetic_energy": "Mg 76%, N 24%"}, {"frequency_cm-1": 420, "symmetry": "Tu", "relative_intensity": 4, "raman_active": false, "kinetic_energy": "N 78%, Mg 22%", "motion": "stretches Mg–N"}, {"frequency_cm-1": 455, "symmetry": "Tu", "relative_intensity": 9, "raman_active": false, "kinetic_energy": "N 88%", "motion": "stretches Mg–N"}, {"frequency_cm-1": 484, "symmetry": "Tu", "relative_intensity": 100, "raman_active": false, "kinetic_energy": "N 67%, Mg 33%", "motion": "stretches Mg–N"}, {"frequency_cm-1": 502, "symmetry": "Tu", "relative_intensity": 73, "raman_active": false, "kinetic_energy": "N 84%, Mg 16%", "motion": "stretches Mg–N"}, {"frequency_cm-1": 578, "symmetry": "Tu", "relative_intensity": 2, "raman_active": false, "kinetic_energy": "N 94%", "motion": "stretches Mg–N"}, {"frequency_cm-1": 626, "symmetry": "Tg", "relative_intensity": null, "raman_active": true, "kinetic_energy": "N 76%, Mg 24%", "motion": "stretches Mg–N"}], "all_absorbing_lines_cm-1": [208, 224, 236, 287, 355, 366, 390, 411, 420, 455, 484, 502, 511, 539, 578, 621], "their_relative_intensities": [0, 0, 3, 0, 6, 0, 0, 0, 4, 9, 100, 73, 1, 1, 2, 1]}, "structure": {"cell": {"a": 9.932}, "sites": [["Mg", "48e", 0.0978, 0.139, 0.6322], ["N", "8a", 0, 0, 0], ["N", "24d", 0.2808, 0, 0.25]], "relaxed_in": "r²SCAN", "starting_structure": "a calculated one from the Materials Project"}, "ground_state": {"method": "r²SCAN", "program": "dft", "energy_above_hull_meV_per_atom": 0, "magnetic_order": "none"}, "notes_on_the_results": {"notes": ["The Born charges, as means over directions and each element's atoms, are 1.73 for Mg and −2.59 for N. A flat surface's strongest phonon polariton, at which the permittivity is −1, lies at 650 cm⁻¹."]}, "run_times": {"this_property": ["r²SCAN DFPT Γ-point phonons, permittivity and Born charges with their ground state (40 atoms, 32 k-points, 432-point k-mesh for the field's response in a reduced basis): 9.9 min on 16 vCPUs (AMD EPYC)."]}}